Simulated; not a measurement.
{"formula": "Zn3(BO3)2", "space_group": "C2/c", "property": "refractive index and optical absorption", "method": {"name": "r²SCAN by independent particles, moved to HSE06's gap, without excitons, local fields, phonons or spin–orbit coupling", "program": "dft", "known_error": "In our tests on 54 crystals with direct gaps over 1.2 eV, it missed the refractive index measured below the gap by 3% on average, while Abbe numbers were about a quarter too high, and absorption near the edge was often only half the measured."}, "notes": ["The remaining notes are on the crystal's structure and ground state.", "The gap in r²SCAN is typically 20 to 30% too narrow, by our tests."], "values": {"refractive_index_at_long_wavelengths": 1.69, "electronic_permittivity": 2.86, "refractive_index_at_589_nm": 1.71, "refractive_index_at_589_nm_by_polarisation": {"at 11° from a": 1.66, "along b": 1.72, "at 25° from c": 1.74}, "birefringence_at_long_wavelengths": 0.078, "birefringence_at_589_nm": 0.082, "abbe_number": 57, "onset_of_direct_absorption_at_1_per_μm_eV": 5.44, "onset_above_band_gap_eV": 0.65, "onset_of_direct_absorption_at_10_per_μm_eV": 6.71, "direct_absorption_at_589_nm_per_μm": 0, "efficiency_of_an_ideal_solar_cell_0.5_μm_thick_by_direct_absorption_percent": 0.0}, "measured": ["Measured on Zn3(BO3)2 (phase not stated): refractive index 1.72 (at 589 nm, greatest principal value).", "Measured on Zn3(BO3)2 (phase not stated): refractive index 1.669 (at 589 nm, least principal value)."], "structure": {"cell": {"a": 23.779, "b": 5.034, "c": 8.407, "beta": 103.23}, "sites": [["Zn", "8f", 0.0499, 0.1754, 0.1771], ["Zn", "8f", 0.1271, 0.3166, 0.8795], ["Zn", "8f", 0.2091, 0.3081, 0.211], ["B", "8f", 0.0654, 0.3231, 0.538], ["B", "8f", 0.1871, 0.1851, 0.5196], ["O", "8f", 0.0364, 0.1977, 0.3994], ["O", "8f", 0.0805, 0.1812, 0.6812], ["O", "8f", 0.0811, 0.4131, 0.0404], ["O", "8f", 0.1629, 0.3244, 0.3788], ["O", "8f", 0.1843, 0.0876, 0.0199], ["O", "8f", 0.2153, 0.3154, 0.6596]], "relaxed_in": "r²SCAN", "starting_structure": "a measured one from the Crystallography Open Database"}, "ground_state": {"method": "r²SCAN", "program": "dft", "energy_above_hull_meV_per_atom": 28, "magnetic_order": "none"}, "notes_on_the_results": {"notes": ["Every transition is moved up by 1.36 eV, which makes the least direct gap 4.98 eV, as in HSE06. The band gap in HSE06 is 4.79 eV, and without phonons nothing is absorbed between the two.", "The transition across r²SCAN's least direct gap, at Γ, is forbidden or nearly so: its Kane energy 2|p|²/m is under 0.01 eV. The first transition at that point whose mean Kane energy is 1 eV or more lies 0.42 eV higher.", "Direct absorption that is under 1 per μm, but can still matter in a thick piece, begins at the least direct gap of 4.98 eV.", "Some polarisation reaches 1 per μm at 5.41 eV, and at 6.01 eV all of them do, a spread of 0.60 eV. The first polarisation lies along b and the last at 14° from a, 90° apart.", "Up to 12 eV, the mean ε₂, smoothed, has a peak of 3.0 at 10.2 eV.", "The onsets share the error of HSE06's gap. In our tests on crystals other than halides to which it gave 4 to 6 eV, HSE06 missed 14 measured band gaps by 0.4 eV on average, nearly always too narrow, and 28 edges of absorption by as much, either way."]}, "run_times": {"this_property": ["HSE06 single point with band energies (44 atoms, 15 k-points, bands at 5 k-points): 51 s on 16 vCPUs (AMD EPYC).", "r²SCAN single point with independent-particle optics, 2 runs (44 atoms, 36 k-points): 25 s (1 k-point for the optics, 70 empty bands) and 9.5 min (114 empty bands) on 16 vCPUs (AMD EPYC).", "Together these used 2.9 vCPU-hours."]}}